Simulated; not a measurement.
{"formula": "VCrMn2", "space_group": "P4/mmm", "property": "magnetic ground state among collinear orders", "method": {"name": "r²SCAN", "program": "dft", "known_error": "On metals of V to Ni other than oxides and halides in our tests, it told rightly whether a magnet has a net moment or is an antiferromagnet in 82 of 96, made strong magnets' net moments 14% too large on average, and gave moments to 13 of 22 that have no magnetic order. Its competing phases and elements may have used any of our builds. Put on one zero, their energies agreed within 0.13 meV per atom in nine of ten, but about one magnetic run in fifty ended in another state."}, "notes": ["The moments are spins alone, and a site's is that within a sphere whose radius is about 0.4 of its atom's shortest bond.", "The polarisation is averaged over about 0.1 eV.", "Moments that are too large can reverse the polarisation's sign, as they do in iron.", "In our tests r²SCAN made most magnetic metals' net moments too large, a few by over half. A weak moment can be several times too large, and even a large one may not be real.", "r²SCAN's large moments on Mn made several metals' volumes over 5% too large in our tests."], "caution": "Some of these results are doubtful; see the notes after them.", "structure": {"cell": {"a": 3.024, "c": 6.053}, "sites": [["V", "1a", 0, 0, 0], ["Cr", "1b", 0, 0, 0.5], ["Mn", "2h", 0.5, 0.5, 0.2449]], "relaxed_in": "r²SCAN", "starting_structure": "a calculated one from the Alexandria database"}, "values": {"magnetic_order": "ferrimagnetic", "kind_of_order_is_decided_in_this_method": true, "net_moment_μB_per_formula_unit": 0.96, "magnetisation_T": 0.2, "site_moments_μB": {"V": -2.09, "Cr": -2.97, "Mn": 3.32}, "spin_polarisation_at_fermi_level_percent": 71, "list_of_orders": [{"order": "the ground state's order (spins opposed in all of the Mn–V pairs at 2.60 Å and all of the Cr–Mn pairs at 2.64 Å)", "energy_meV_per_magnetic_atom": 0}, {"order": "spins opposed in all of the Cr–Mn pairs at 2.64 Å (no moment on V)", "energy_meV_per_magnetic_atom": 237}, {"order": "spins opposed in half of the Mn–V pairs at 2.60 Å, half of the Cr–Mn pairs at 2.64 Å and half of the V–V pairs at 3.02 Å (1.5 μB on V)", "energy_meV_per_magnetic_atom": 386}, {"order": "Cr and Mn opposed to V (spins opposed in all of the Mn–V pairs at 2.60 Å and none of the Cr–Mn pairs at 2.64 Å)", "energy_meV_per_magnetic_atom": 481}]}, "ground_state": {"method": "r²SCAN", "program": "dft", "energy_above_hull_meV_per_atom": 0}, "notes_on_the_results": {"notes": ["By their coarse meshes of k-points, the list's energies can be several meV off.", "Spins are opposed in all of the Mn–V pairs at 2.60 Å and in all of the Cr–Mn pairs at 2.64 Å.", "This is the lowest state found from 20 collinear starts. The list's distances and energies, per V or Cr or Mn atom, are from rougher runs with fewer k-points, on the structure relaxed from parallel spins. Some spins of a parallel start turned over by themselves, so there is no relaxed parallel state to compare with. The list leaves out further states, from +390 up."]}}